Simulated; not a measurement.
{"formula": "BaSr3Sb3", "space_group": "P2_13", "property": "relaxed structure and formation energy", "method": {"name": "r²SCAN+rVV10", "program": "dft"}, "notes": ["A learned potential took the relaxation's first steps, and DFT finished it. No distortion of lower symmetry was looked for, except any that an order of spins or orbitals brings, so the crystal may be unstable against one.", "The values with spin–orbit coupling rest on a further run, with no atom moved. All the others leave it out.", "The hull is built from a list of measured and predicted phases of these elements, in the same method. Most of those were relaxed by a learned potential and then loosely by DFT, which in a few left the potential's cell as it was.", "The states at the Fermi level are averaged over about 0.1 eV.", "A label such as Sr1 counts that element's sites, in the structure's order.", "The formation energy is relative to bcc Ba, fcc Sr (ferromagnetic in r²SCAN+rVV10, unlike the real metal; the moments lower that metal by about 8 meV per Sr atom) and rhombohedral Sb.", "Our list of phases has no other structure of this formula, so none was compared."], "caution": "Some of these results are doubtful; see the notes after them.", "values": {"formation_energy_eV_per_atom": -1.231, "energy_above_hull_meV_per_atom": 50, "cohesive_energy_eV_per_atom": 3.58, "band_gap_eV": 0.0, "states_at_fermi_level_per_eV_per_atom": 0.91, "unenhanced_sommerfeld_coefficient_mJ_per_K2_per_mol_of_atoms": 2.15, "density_g_per_cm3": 4.97, "volume_Å3_per_atom": 36.55, "magnetic_order": "none", "formation_energy_with_spin_orbit_eV_per_atom": -1.241, "band_gap_with_spin_orbit_eV": 0.0, "states_at_fermi_level_with_spin_orbit_per_eV_per_atom": 0.68, "dimensions_of_bonding": 3, "is_polar": false, "nearest_neighbours_Å": {"Sr–Sb": 3.34, "Ba–Sb": 3.42}, "neighbours": {"Ba": "6 Sb (3 at 3.42 and 3 at 3.63 Å) and 3 Sr at 3.85 Å", "Sr1": "6 Sb (3 at 3.37 and 3 at 3.58 Å) and 3 Sr at 3.87 Å", "Sr2": "6 Sb (3 at 3.39 and 3 at 3.56 Å) and 3 Sr at 3.87 Å", "Sr3": "6 Sb (3 at 3.34 and 3 at 3.65 Å) and 3 Ba at 3.85 Å", "Sb": "6 Sr at 3.34 to 3.65 Å and 2 Ba at 3.42 and 3.63 Å"}, "lowest_mixture_of_other_formulas": [{"formula": "Ba2Sr3Sb4", "space_group": "P2_1/c", "share_of_atoms": 0.643, "formation_energy_eV_per_atom": -1.295, "structure_is_by_analogy": true}, {"formula": "Sr3Sb2", "space_group": "Pnma", "share_of_atoms": 0.357, "formation_energy_eV_per_atom": -1.257, "structure_is_by_analogy": true}], "energy_above_that_mixture_meV_per_atom": 50}, "structure": {"cell": {"a": 10.077}, "sites": [["Ba", "4a", 0.3228, 0.3228, 0.3228], ["Sr", "4a", 0.0723, 0.0723, 0.0723], ["Sr", "4a", 0.5722, 0.5722, 0.5722], ["Sr", "4a", 0.825, 0.825, 0.825], ["Sb", "12b", 0.0053, 0.75, 0.1304]], "relaxed_in": "r²SCAN+rVV10", "before_relaxation": {"source": "a calculated one from the Alexandria database", "space_group": "P2_13", "cell": {"a": 10.168}, "sites": [["Ba", "4a", 0.3217, 0.3217, 0.3217], ["Sr", "4a", 0.0712, 0.0712, 0.0712], ["Sr", "4a", 0.5716, 0.5716, 0.5716], ["Sr", "4a", 0.824, 0.824, 0.824], ["Sb", "12b", 0.0056, 0.7499, 0.1304]]}}, "notes_on_the_results": {"notes": ["No lower state came from starting with parallel or opposed spins.", "Its Fermi level lies about 0.5 eV below a gap of about 1.5 eV, with 4 holes between them for every 28 atoms.", "Spin–orbit coupling's change in the states at the Fermi level is so large that it may come from a sharp peak in the density of states, and is then unreliable."], "on_the_method": {"known_error": "On compounds with a large volume per atom in our tests, it missed measured formation enthalpies by 0.06 eV per atom and volumes by 1.7% on average. Its competing phases and elements may have used any of our builds. Put on one zero, their energies agreed within 0.13 meV per atom in nine of ten, but about one magnetic run in fifty ended in another state."}}, "run_times": {"relaxation_and_ground_state": ["The learned potential PET-MAD, first guess at the structure, which DFT may not use (28 atoms): 11 s on 4 vCPUs (AMD EPYC).", "r²SCAN+rVV10 single point, 11 runs: from 9 s (28 atoms, 32 k-points, light settings) to 77 s (56 atoms, 16 k-points, spin-polarised, light settings) on 16 vCPUs, summing to 6.8 min.", "r²SCAN+rVV10 relaxation, 2 runs (28 atoms): 37 s (54 k-points, 5 steps) and 52 s (5×5×5 k-mesh, 2 steps) on 16 vCPUs (Intel Xeon).", "r²SCAN+rVV10 single point with band energies (28 atoms, 54 k-points, bands at 32 k-points): 53 s on 16 vCPUs (Intel Xeon).", "r²SCAN+rVV10 single point with density of states (28 atoms, 3×3×3 k-mesh, 6×6×6 k-mesh for the density of states): 43 s on 16 vCPUs (Intel Xeon).", "r²SCAN+rVV10+SOC single point with density of states (28 atoms, 3×3×3 k-mesh, 6×6×6 k-mesh for the density of states): 2.1 min on 16 vCPUs (Intel Xeon).", "Together these used 3.2 vCPU-hours."]}}